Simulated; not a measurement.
{"formula": "YF3", "space_group": "P6_3/m", "property": "doping limits", "method": {"name": "r²SCAN supercells of the charged native defects, at one k-point, corrected for their size, and set against HSE06's band edges", "program": "VASP 6.6.1, with our DFT code for the band edges and the permittivity, and pydefect 0.10.1 for the correction", "known_error": "Where two crystals' limits differed by 0.75 eV or more, the one with the lower value had reached the higher measured carrier density in 26 of 26 p-type pairs, mostly against three oxides, and 36 of 47 n-type ones, and in wide gaps the limits can be too hopeful by 0.7 eV or more."}, "notes": ["The limits are from vacancies of Y and F; interstitial Y and F; the antisites F on Y and Y on F. Net charges are in brackets, with any spin. With its electrons paired, each is taken at its usual charges, or, if it has none, at growing charges of both signs, up to one that is too great for it, and beyond 4 only as far as its ions' full charges lead. Unpaired electrons are tried where one of those states has a level for them. A listed state needn't be the defect's stable one anywhere in the gap, and at a high charge may include carriers that the host traps beside it. The supercell has 72 atoms, and its images lie 10.2 Å apart. There, at one mean-value k-point, away from Γ, VASP relaxed 47 defect structures with PBEsol, and then, with r²SCAN, each defect's best at each charge that it held. A relaxation stops, often at its first step in the second functional, once it is predicted to gain under 4 meV more in the first or 8 meV in the second, and that gain is counted. One that runs out of steps may have up to 50 meV left. The size correction (after Kumagai and Oba) uses a static permittivity of 6.4 to 9.0 by axis.", "A limit is the Fermi level at which the first of these native defects costs nothing, and says nothing of whether a dopant dissolves or is shallow. The growth may be as rich in F as the element is at 0 K, and isn't limited by the hot gas.", "The remaining notes are on the crystal's structure and ground state.", "The gap of a halide in r²SCAN is typically 25 to 35% too narrow, by our tests."], "caution": "Some of these results are doubtful; see the notes after them.", "values": {"host_band_gap_eV": 10.43, "p_type_limit_above_valence_band_eV": 0.79, "n_type_limit_below_conduction_band_eV": 1.06, "growth_for_these_limits": "the best for each doping", "are_only_lower_bounds": true}, "structure": {"cell": {"a": 5.872, "c": 3.576}, "sites": [["Y", "2c", "1/3", "2/3", 0.25], ["F", "6h", 0.4053, 0.0855, 0.25]], "relaxed_in": "r²SCAN", "starting_structure": "a calculated one from the Open Quantum Materials Database"}, "ground_state": {"method": "r²SCAN", "program": "our DFT code", "energy_above_hull_meV_per_atom": 18, "magnetic_order": "none"}, "notes_on_the_results": {"notes": ["Aligned by the mean electrostatic potential, HSE06's valence-band top lies 1.07 eV below r²SCAN's, and its conduction-band bottom 0.45 eV above r²SCAN's, whose gap is 8.91 eV with the supercell's settings. The chemical potentials are bounded by the crystal's competing phases, calculated in our DFT code with r²SCAN at 0 K. Any lower form of its own formula is ignored.", "p-type limit: 0.79 eV, counted from the valence-band top into the gap. With the Fermi level there, interstitial Y (3+) costs nothing. This is in the growth that favours p-type doping most, with chemical potentials, counted from the elements at 0 K, of −17.87 eV for Y and 0.00 eV for F, in equilibrium with F₂.", "In that growth, with the Fermi level at the valence-band top, the formation energies, in the order in which the donors would pin it, are −2.37 eV for interstitial Y (3+), −0.49 eV for the F vacancy (+), −1.26 eV for Y on F (4+), −0.23 eV for interstitial F (+), 0.83 eV for F on Y (3+, spin 3/2), 1.59 eV for F on Y (2+, spin 2), 4.13 eV for Y on F (3+, spin 1/2), 2.37 eV for F on Y (+, spin 3/2), 5.43 eV for interstitial Y (2+, spin 1/2), 10.41 eV for Y on F (2+) and 18.60 eV for Y on F (+, spin 1/2). Interstitial Y (3+) has 9 F at 2.23 to 2.38 Å.", "n-type limit: 1.06 eV, counted from the conduction-band bottom into the gap. With the Fermi level there, the F vacancy (−) and the Y vacancy (3−) cost nothing. This is in the growth that favours n-type doping most, with chemical potentials, counted from the elements at 0 K, of −0.14 eV for Y and −5.91 eV for F.", "In that growth, with the Fermi level at the conduction-band bottom, the formation energies, in the order in which the acceptors would pin it, are −1.06 eV for the F vacancy (−), −3.19 eV for the Y vacancy (3−), −1.03 eV for the F vacancy (2−, spin 1/2), −1.79 eV for F on Y (4−), −1.18 eV for F on Y (5−, spin 1/2), 2.77 eV for Y on F (5−, spin 1/2), 2.27 eV for Y on F (4−), 0.67 eV for interstitial F (−), 2.11 eV for Y on F (3−, spin 1/2), 3.51 eV for F on Y (3−, spin 1/2), 2.47 eV for Y on F (2−), 4.51 eV for the Y vacancy (2−, spin 1/2), 2.52 eV for Y on F (−, spin 3/2), 10.61 eV for F on Y (2−) and 18.68 eV for F on Y (−, spin 1/2). Where a defect costs more at a greater charge, by these energies it never takes that charge with the Fermi level in the gap. Around the F vacancy (−), its 3 nearest Y (at first 2.28 to 2.33 Å away) move about 0.1 Å inwards, and its 4 nearest F (at first 2.56 to 2.59 Å away) move about 0.05 Å outwards.", "HSE06 often falls short in a gap this wide. DD-RSH-CAM, a hybrid whose exact exchange follows the crystal's screening in r²SCAN, puts the band edges 14.3 eV apart, by our DFT code and without spin–orbit coupling. With its edges in place of HSE06's, the same defects would give a p-type limit of 3.52 eV and an n-type limit of 2.20 eV. That can't be trusted across so large a difference, but the limits from HSE06 are probably too hopeful.", "F on Y (4+) is left out, since it doesn't hold that charge here, and takes electrons from the valence band or from distant atoms. Whether a defect holds a charge was tested only in PBEsol or r²SCAN, so a state that is left out might be held with the Fermi level between r²SCAN's band edge and HSE06's. The p-type limit lies beyond r²SCAN's own band edge, so such a state could pin the Fermi level sooner.", "A self-trapped hole in the perfect crystal, which isn't counted here, costs nothing with the Fermi level 1.77 eV above the valence-band top, so by this method it pins the Fermi level there first.", "The remaining notes are on the crystal's structure and ground state.", "The crystal lies 18 meV per atom above another structure of this formula, a measured one (COD 4124705) in space group Pnma."]}, "run_times": {"this_property": ["Our DFT code, r²SCAN single point (8 atoms, 112 k-points): 5 s on 4 vCPUs (AMD EPYC).", "Our DFT code, HSE06 single point with band energies (8 atoms, 96 k-points, bands at 1 k-point): 14 s on 16 vCPUs (AMD EPYC).", "Our DFT code, r²SCAN single point with band energies (8 atoms, 200 k-points, bands at 4 k-points): 6 s on 4 vCPUs (AMD EPYC).", "Our DFT code, r²SCAN DFPT Γ-point phonons, permittivity and Born charges with their ground state (8 atoms, 112 k-points, further k-points of its own for the field's response): 13 s on 16 vCPUs (AMD EPYC).", "pydefect, finite-size charge corrections, 80 runs: 2 to 4 s each on 4 vCPUs, summing to 3.4 min.", "Our DFT code, r²SCAN DFPT permittivity and Born charges with their ground state (8 atoms, 112 k-points, further k-points of its own for the field's response): 10 s on 4 vCPUs (AMD EPYC).", "Our DFT code, RPA@r²SCAN dielectric matrix at one q-point with its ground state (8 atoms, 12 k-points, 959 empty bands, 150 eV screening cutoff): 11 s on 16 vCPUs (Intel Xeon).", "Our DFT code, DD-RSH-CAM single point (8 atoms, 96 k-points): 15 s on 16 vCPUs (Intel Xeon).", "Our DFT code, DD-RSH-CAM's screened stand-in single point with band energies (8 atoms, 96 k-points, bands at 1 k-point): 17 s on 16 vCPUs (AMD EPYC).", "Its runs, timed or not, include those on the perfect crystal, and any on an element, but not those behind its hull of competing phases."]}}